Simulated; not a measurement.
{"formula": "AlSb", "space_group": "F-43m", "property": "a dopant's or impurity's charge states, levels and formation energy", "of": {"defect": "Co on Al's site"}, "series": ["Guests on Al's site in AlSb (F-43m)", "Co on Al's site in different crystals"], "results": {"r²SCAN+rVV10": {"method": {"name": "r²SCAN+rVV10 supercell at one k-point, searched from several starting structures in PBEsol, corrected for its size, and set against HSE06's band edges, with the energies of the states that are stable or nearly so from a larger supercell of 128 atoms at four k-points", "program": "VASP 6.6.1 for the supercells and the alignment of the band edges, and our DFT code for the host's permittivities, gap in HSE06 and competing phases, with our own scripts for the search, the relaxations and the size correction", "known_error": "As it's run here, against 45 measured levels of 3d metals on a site (19 in Si or Ge), this method was 0.21 eV off on average, or 17% of the gap (101% at worst), and mostly too high, where guessing mid-gap is 24% off. Any that it didn't find in the gap (8) count as at its edge. That missed our pass mark, since it often mistook the change from one guest to another. As it's run here, 30 levels of 3d metals were 0.19 eV from measured ones on average, or 22% of their mean depth, and mostly too high. Any that it didn't find in the gap (1) count as at its edge. The tests of the method as it's run here weren't blind: the calculation, and our rules for which values count, were refined after results on those cases had been seen, though nothing was fitted to them. With earlier builds and no larger supercell, a blind test passed our mark on 28 levels of Ti to Cu, nearly all in tetrahedral semiconductors, whose depths were 0.18 eV from measured ones on average (21% of the mean depth), though both in gaps of over 3.5 eV were 0.8 eV too high. Formation energies were checked only for 8 interstitial 3d metals in Si, and were 0.43 eV (16%) from measured ones on average, and mostly too low.", "formation_energies": "They are VASP's, all raised by 0.04 eV, which is our DFT code's difference from it on single points at a charge of −1, each with its own elements. That is because VASP's PAW files here are lighter."}, "values": {"host_band_gap_in_HSE06_eV": 1.76, "stable_charges": [0, -1, -2], "further_charges_may_be_stable": true, "transition_levels": [{"charges": "0/-1", "above_valence_band_eV": 0.22, "below_conduction_band_eV": 1.54}, {"charges": "-1/-2", "above_valence_band_eV": 1.66, "below_conduction_band_eV": 0.09}], "formation_energy_with_fermi_level_at_valence_band_top_eV": {"0": 2.31, "-1": 2.52, "-2": 4.18}, "formation_energy_with_fermi_level_in_mid_gap_eV": 1.64, "growth_for_these_energies": {"favours_the_defect": "most", "chemical_potentials_from_elements_at_0_K_eV": {"Co": -0.62, "Al": -0.47}, "in_equilibrium_with": ["solid CoSb₃ from the Materials Project", "solid CoAl from the Materials Project"]}, "unpaired_electrons": {"0": 2, "-1": 3, "-2": 2}}, "bader_charges": {"method": "Bader's partition of r²SCAN+rVV10's density in our DFT code, on VASP's structures and spins, in units of e. They are usually much smaller than formal charges.", "by_the_cell's_charge": {"0": {"guest": 0.27, "atom_that_it_replaces": 1.84, "nearest_neighbours": [{"element": "Sb", "count": 4, "mean_charge": -1.44, "in_the_perfect_crystal": -1.84}]}, "−1": {"guest": 0.32, "atom_that_it_replaces": 1.84, "nearest_neighbours": [{"element": "Sb", "count": 4, "mean_charge": -1.55, "in_the_perfect_crystal": -1.84}]}, "−2": {"guest": 0.14, "atom_that_it_replaces": 1.84, "nearest_neighbours": [{"element": "Sb", "count": 4, "mean_charge": -1.59, "in_the_perfect_crystal": -1.84}]}}}, "second_code": {"method": "Our DFT code repeated the stable states in r²SCAN+rVV10 as single points on VASP's structures and spins, with its own PAW files and its own energies of the elements. It then searched each for a lower electronic state, with the spin free and the atoms held. The structures, the band edges, any change in a larger supercell and any hydrogen-like estimate are taken from the first calculation, so those aren't checked.", "levels_above_valence_band": {"(0/−1)": {"VASP_eV": 0.22, "dft_eV": 0.21, "difference_as_percent_of_the_gap": -0.6}, "(−1/−2)": {"VASP_eV": 1.66, "dft_eV": 1.67, "difference_as_percent_of_the_gap": 0.3}}, "formation_energy_from_the_elements_in_mid_gap": {"VASP_eV": 1.46, "dft_eV": 1.5, "difference_as_percent": 2.7}, "search_by_charge": {"0": "It found no state more than 0.05 eV lower.", "−1": "It found no state more than 0.05 eV lower.", "−2": "It found no state more than 0.05 eV lower."}}}, "HSE06": {"method": {"name": "HSE06 supercell at one k-point, with the atoms relaxed from where r²SCAN+rVV10 left them after a search in PBEsol, and corrected for its size, with r²SCAN+rVV10's changes of energy in a larger supercell of 128 atoms at four k-points", "program": "Our DFT code, after the semilocal runs in VASP 6.6.1, with our own scripts for the search, the relaxations and the size correction", "known_error": "As it's run here, against 45 measured levels of 3d metals on a site (19 in Si or Ge), this method was 0.18 eV off on average, or 16% of the gap (101% at worst), where guessing mid-gap is 24% off. Any that it didn't find in the gap (7) count as at its edge. That missed our pass mark, since it often mistook the change from one guest to another. As it's run here, 30 levels of 3d metals were 0.18 eV from measured ones on average, or 21% of their mean depth. Any that it didn't find in the gap (5) count as at its edge. The tests of the method as it's run here weren't blind: the calculation, and our rules for which values count, were refined after results on those cases had been seen, though nothing was fitted to them."}, "values": {"host_band_gap_eV": 1.76, "stable_charges": [0, -1, -2], "transition_levels": [{"charges": "0/-1", "above_valence_band_eV": 0.19, "below_conduction_band_eV": 1.56, "doubt": "Its hole may be widely spread, which in so small a cell makes it too deep"}, {"charges": "-1/-2", "above_valence_band_eV": 1.74, "below_conduction_band_eV": 0.02}]}}, "DD-RSH-CAM": {"method": {"name": "DD-RSH-CAM supercell at one k-point, with the atoms relaxed from where r²SCAN+rVV10 left them after a search in PBEsol, and corrected for its size, with r²SCAN+rVV10's changes of energy in a larger supercell of 128 atoms at four k-points", "program": "Our DFT code, after the semilocal runs in VASP 6.6.1, with our own scripts for the search, the relaxations and the size correction", "known_error": "As it's run here, against 42 measured levels of 3d metals on a site (19 in Si or Ge), this method was 0.23 eV off on average, or 19% of the gap (89% at worst), where guessing mid-gap is 24% off. Any that it didn't find in the gap (7) count as at its edge. That missed our pass mark, since it often mistook the change from one guest to another. It gave no value for 3 more. As it's run here, 27 levels of 3d metals were 0.44 eV from measured ones on average, or 51% of their mean depth. We count that as a miss. Any that it didn't find in the gap (7) count as at its edge. It gave no value for 3 more, which may be the harder ones. The tests of the method as it's run here weren't blind: the calculation, and our rules for which values count, were refined after results on those cases had been seen, though nothing was fitted to them."}, "values": {"host_band_gap_eV": 1.79, "stable_charges": [0, -1], "transition_levels": [{"charges": "0/-1", "above_valence_band_eV": 0.23, "below_conduction_band_eV": 1.56, "doubt": "Its hole may be widely spread, which in so small a cell makes it too deep"}]}}}, "agreement": "The functionals r²SCAN+rVV10, HSE06 and DD-RSH-CAM agree that this defect can turn negative (an acceptor level), but not on its charges: in r²SCAN+rVV10 and HSE06 it is stable at a charge of 0, −1 and −2; in DD-RSH-CAM at 0 and −1. A level counts here however deep it is, and needn't dope the crystal. Further charges may be stable in r²SCAN+rVV10. Of the levels that can be compared, (−1/−2) differs most: r²SCAN+rVV10 and HSE06 put it 94% and 99% of the way up their gaps, and differ by 5% of the gap. These results aren't independent: the hybrids start from r²SCAN+rVV10's structures and spins, or from each other's, and try no other charge, and r²SCAN+rVV10 takes HSE06's band edges.", "formation_energy_from_the_elements_in_mid_gap": {"about": "The guest comes from its element at 0 K, and any atom that it replaces returns to its own, so no compound limits their chemical potentials. The Fermi level is in the middle of HSE06's gap, and each method has its own lowest charge there. The elements have r²SCAN's structures and magnetic orders in each method, but for weak moments and moves worth under 0.05 eV, and any change that r²SCAN found in a larger supercell is added in each. Unless it's noted otherwise, the r²SCAN and rev-vdW-DF2 values are VASP's, shifted by our DFT code's difference from it on single points in r²SCAN. The HSE06 value comes from the same code and supercells as its levels, with no dispersion forces. The rev-vdW-DF2 value comes from single points in VASP on r²SCAN's structures and spins, at each charge within 0.5 eV of the lowest in r²SCAN. HSE06's and rev-vdW-DF2's formation energies haven't been checked against measurements. HSE06's value rests on elemental Co, and a hybrid is poorly suited to a magnetic metal.", "r²SCAN+rVV10": {"program": "VASP, shifted towards our DFT code", "charge": -1, "energy_eV": 1.5}, "HSE06": {"program": "our DFT code", "charge": -1, "energy_eV": 0.63, "by_charge_with_fermi_level_at_valence_band_top_eV": {"0": 1.31, "−1": 1.5, "−2": 3.24}}, "rev-vdW-DF2": {"program": "VASP, shifted towards our DFT code", "charge": -1, "energy_eV": 1.75}, "agreement": {"on_the_sign": "they agree", "spread_eV": 1.12, "spread_as_percent_of_the_mean_size": 87}}, "explaining_quantities": {"about": "These are for the first supercell, and the charges that came out stable, except those whose energy is only an estimate. Each functional relaxes from the last one's structure, and stops once it's predicted to gain under 8 meV more (16 in r²SCAN, after its first step), so distances may be a few hundredths of an Å off its own minimum, or still the last one's. One k-point can split bonds that should be equal, by as much as 6% for a soft centre in a narrow gap, and so a splitting of that size doesn't show a real distortion. A guest's move off its site may be false too. Orbitals are Kohn–Sham ones at the supercell's one k-point, which misses the band edges, and count from that functional's own valence-band top with no correction for the cell's charge, so they aren't transition levels. The nearest atoms needn't all be bonded.", "host_band_edges_on_r²SCAN+rVV10's_structure_with_the_mean_potentials_aligned": {"r²SCAN+rVV10": {"valence_band_top_eV": 0.0, "conduction_band_bottom_eV": 1.42}, "HSE06": {"valence_band_top_eV": -0.26, "conduction_band_bottom_eV": 1.49}}, "host_static_permittivity_in_r²SCAN_principal_values": [11.5, 11.5, 11.5], "r²SCAN+rVV10": {"moments_and_shares": "within VASP's atomic spheres", "nearest_atoms_of_the_replaced_atom_Å": {"Sb": [2.67, 2.67, 2.67, 2.67]}, "by_charge": {"0": {"nearest_atoms_Å": {"Sb": [2.54, 2.54, 2.55, 2.55]}, "guest_off_its_site_Å": 0.05, "largest_move_of_a_host_atom_Å": 0.16, "the_cell's_moment_μB": 2, "moment_on_the_guest_μB": 2.03, "highest_filled_orbital": {"eV": -0.17, "percent_on_the_guest": 14}, "lowest_empty_orbital": {"eV": 0.25, "percent_on_the_guest": 16}}, "-1": {"nearest_atoms_Å": {"Sb": [2.56, 2.56, 2.56, 2.56]}, "guest_off_its_site_Å": 0.06, "largest_move_of_a_host_atom_Å": 0.14, "the_cell's_moment_μB": 3, "moment_on_the_guest_μB": 2.2, "highest_filled_orbital": {"eV": 0.17, "percent_on_the_guest": 15}, "lowest_empty_orbital": {"eV": 1.25, "percent_on_the_guest": 82}}, "-2": {"nearest_atoms_Å": {"Sb": [2.51, 2.52, 2.54, 2.54]}, "guest_off_its_site_Å": 0.1, "largest_move_of_a_host_atom_Å": 0.19, "the_cell's_moment_μB": 2, "moment_on_the_guest_μB": 1.78, "highest_filled_orbital": {"eV": 0.77, "percent_on_the_guest": 82}, "lowest_empty_orbital": {"eV": 1.81, "percent_on_the_guest": 2}}}}, "HSE06": {"moments_and_shares": "Hirshfeld's and Voronoi's, in our DFT code", "nearest_atoms_of_the_replaced_atom_Å": {"Sb": [2.67, 2.67, 2.67, 2.67]}, "by_charge": {"0": {"nearest_atoms_Å": {"Sb": [2.6, 2.6, 2.62, 2.62]}, "guest_off_its_site_Å": 0.03, "largest_move_of_a_host_atom_Å": 0.09, "the_cell's_moment_μB": 2, "moment_on_the_guest_μB": 2.45, "highest_filled_orbital": {"eV": -0.18, "percent_on_the_guest": 4}, "lowest_empty_orbital": {"eV": 0.31, "percent_on_the_guest": 7}}, "-1": {"nearest_atoms_Å": {"Sb": [2.61, 2.61, 2.62, 2.62]}, "guest_off_its_site_Å": 0.04, "largest_move_of_a_host_atom_Å": 0.08, "the_cell's_moment_μB": 3, "moment_on_the_guest_μB": 2.54, "highest_filled_orbital": {"eV": 0.04, "percent_on_the_guest": 5}, "lowest_empty_orbital": {"eV": 2.01, "percent_on_the_guest": 37}}, "-2": {"nearest_atoms_Å": {"Sb": [2.55, 2.56, 2.57, 2.57]}, "guest_off_its_site_Å": 0.1, "largest_move_of_a_host_atom_Å": 0.15, "the_cell's_moment_μB": 2, "moment_on_the_guest_μB": 1.9, "highest_filled_orbital": {"eV": 0.45, "percent_on_the_guest": 53}, "lowest_empty_orbital": {"eV": 2.15, "percent_on_the_guest": 0}}}}, "DD-RSH-CAM": {"moments_and_shares": "Hirshfeld's and Voronoi's, in our DFT code", "nearest_atoms_of_the_replaced_atom_Å": {"Sb": [2.67, 2.67, 2.67, 2.67]}, "by_charge": {"0": {"nearest_atoms_Å": {"Sb": [2.66, 2.66, 2.69, 2.69]}, "guest_off_its_site_Å": 0.03, "largest_move_of_a_host_atom_Å": 0.05, "the_cell's_moment_μB": 2, "moment_on_the_guest_μB": 2.8, "highest_filled_orbital": {"eV": -0.13, "percent_on_the_guest": 2}, "lowest_empty_orbital": {"eV": 0.4, "percent_on_the_guest": 5}}, "-1": {"nearest_atoms_Å": {"Sb": [2.67, 2.67, 2.67, 2.67]}, "guest_off_its_site_Å": 0.03, "largest_move_of_a_host_atom_Å": 0.04, "the_cell's_moment_μB": 3, "moment_on_the_guest_μB": 2.85, "highest_filled_orbital": {"eV": 0.0, "percent_on_the_guest": 4}, "lowest_empty_orbital": {"eV": 2.15, "percent_on_the_guest": 2}}}}}, "structure": {"host": {"relaxed_in": "r²SCAN+rVV10", "relaxed_by": "our DFT code", "cell": {"a": 6.158}, "sites": [["Al", "4a", 0, 0, 0], ["Sb", "4c", 0.25, 0.25, 0.25]], "starting_structure": "a measured one from the Crystallography Open Database"}, "defect_in_r²SCAN+rVV10": {"supercell_vectors_Å": [[9.237, 0.0, -9.237], [0.0, 9.237, -9.237], [9.237, 9.237, 0.0]], "the_16_nearest_atoms_from_the_guest_by_charge_Å": {"0": [["Sb", -1.45, 1.5, -1.45], ["Sb", 1.45, 1.49, 1.45], ["Sb", -1.46, -1.48, 1.48], ["Sb", 1.48, -1.48, -1.47], ["Al", -3.07, -3.02, 0.01], ["Al", 3.05, 0.07, -3.04], ["Al", -3.04, 0.07, 3.06], ["Al", 0.01, -3.03, -3.07], ["Al", -3.05, 0.09, -3.05], ["Al", 3.08, -3.02, 0.01], ["Al", 0.01, -3.03, 3.09], ["Al", 3.06, 0.09, 3.06], ["Al", -3.04, 3.12, -0.01], ["Al", -0.02, 3.12, -3.05], ["Al", 3.05, 3.12, 0.03], ["Al", 0.04, 3.12, 3.05]], "-1": [["Sb", -1.49, -1.44, 1.5], ["Sb", 1.51, -1.44, -1.49], ["Sb", 1.46, 1.51, 1.46], ["Sb", -1.46, 1.52, -1.46], ["Al", 0.04, -3.01, -3.06], ["Al", -3.06, -3.01, 0.04], ["Al", -0.02, -3.01, 3.07], ["Al", 3.08, -3.01, -0.02], ["Al", -3.05, 0.09, -3.05], ["Al", 3.05, 0.09, 3.05], ["Al", 3.07, 0.05, -3.06], ["Al", -3.06, 0.05, 3.07], ["Al", -0.02, 3.1, -3.04], ["Al", -3.05, 3.11, -0.02], ["Al", 3.06, 3.1, 0.03], ["Al", 0.03, 3.1, 3.06]], "-2": [["Sb", 1.49, 1.37, 1.49], ["Sb", -1.5, 1.35, -1.5], ["Sb", 1.41, -1.53, -1.45], ["Sb", -1.46, -1.53, 1.41], ["Al", 3.04, 2.95, 0.03], ["Al", 0.03, 2.95, 3.05], ["Al", -0.07, 2.94, -3.07], ["Al", -3.07, 2.94, -0.07], ["Al", 3.02, -0.15, -3.06], ["Al", -3.06, -0.15, 3.02], ["Al", 3.04, -0.07, 3.05], ["Al", -0.08, -3.13, 3.01], ["Al", 3.01, -3.13, -0.08], ["Al", -3.08, -0.06, -3.08], ["Al", 0.04, -3.13, -3.05], ["Al", -3.06, -3.13, 0.04]]}}}, "notes": {"on all the methods": ["Charges from +2 to −4 were calculated, in a supercell of 54 atoms whose images lie 13.1 Å apart. There, at one mean-value k-point, away from Γ, VASP relaxed 56 defect structures with PBEsol, and then, with r²SCAN+rVV10, the best at each charge that the defect held. A relaxation stops, often at its first step in the second functional, once it is predicted to gain under 4 meV more in the first or 8 meV in the second (16 after its first step), and that gain is counted. One that runs out of steps may have up to 50 meV left. The size correction (after Kumagai and Oba) uses a static permittivity of 11.5. Of the structures in PBEsol, 20 began from random distortions, at charges of +2, +1, 0, −1 and −2. Where PBEsol left other forms near the best there, the lowest few were relaxed in r²SCAN+rVV10 too. That stage found no clearly lower state that is counted.", "An electron that might trap itself beside it wasn't sought.", "Only the nearest neighbours are listed, so longer bonds may be left out.", "Every value leaves out spin–orbit coupling, which in r²SCAN+rVV10 narrows the host's gap by 0.21 eV (14%).", "The host was relaxed with its symmetry kept. On a coarser k-mesh that both codes took, VASP's gap with the supercell's PAW files differs from our DFT code's in HSE06 by +0.052 eV (+3.0%), and in DD-RSH-CAM by +0.204 eV (+11.4%). The conduction-band bottom is set by our DFT code's gap, so depths below it from VASP's cells would change by as much against VASP's own.", "DD-RSH-CAM's share of exact exchange comes from the electronic permittivity in r²SCAN, and wasn't made self-consistent. Fitted to the screening in the random-phase approximation on r²SCAN's bands, its inverse range is 1.14 Å⁻¹.", "The search can still miss a lower structure. In 91 settled defects of a random sample, twelve further random starting structures at each charge that they held lowered the least energy at some Fermi level by over 0.1 eV in 11, in r²SCAN's first supercell. The median of those falls was 0.4 eV (17% of the gap), and the largest 1.9 eV. Counting unstable charges too, 27 of 424 states fell by over 0.1 eV. This record's values include no such further random structures.", "To scale any error here, 0.1 eV is 5.7% of this crystal's gap in HSE06. The tests and other runs of ours that the methods' notes cite mostly used earlier builds of the programs."], "on r²SCAN+rVV10": ["Aligned by the mean electrostatic potential, HSE06's valence-band top lies 0.26 eV below r²SCAN+rVV10's, and its conduction-band bottom 0.07 eV above r²SCAN+rVV10's, whose gap is 1.42 eV with the supercell's settings. Unless it is said below, a deep level stays put while those edges move, so its depth changes by that edge's shift.", "With r²SCAN+rVV10, VASP also relaxed the states that are stable or nearly so in a larger supercell, of 128 atoms whose images lie 17.4 Å apart, and corrected them likewise. That changed their energies by +0.08 eV at 0, 0.00 eV at −1 and +0.06 eV at −2. In that cell they and the perfect crystal were last relaxed with four k-points in place of one, which by itself changed their energies by up to 0.04 eV, except that a state with a trapped or a widely spread carrier kept one, and takes that change from a state without it. The results include those changes, while the structures and the relaxation that follows a capture are the first cell's. Any other charge takes the change of the nearest one that was repeated. Counting from the valence-band top, the first cell alone gave (0/−1) at 0.30 eV; (−1/−2) at 1.60 eV.", "At a charge of 0 the hole has a wide orbital made of the band's own states, so that hole's energy is counted from the valence-band top, and moves with it from r²SCAN to HSE06.", "At a charge of 0, with two unpaired electrons and 88% of the atoms' spin on one Co, it has 4 Sb at 2.55 Å, where Al had 4 Sb at 2.67 Å. At a charge of −1, with three unpaired electrons and 90% of the atoms' spin on one Co, it has 4 Sb at 2.56 Å, where Al had 4 Sb at 2.67 Å. At a charge of −2, with two unpaired electrons and 95% of the atoms' spin on one Co, it has 4 Sb at 2.53 Å, where Al had 4 Sb at 2.67 Å.", "The following capture's numbers are only for information, and aren't settled, since a carrier has a wide orbital, which so small a cell confines. At a charge of 0 the defect can capture an electron from the conduction-band bottom, which frees 1.54 eV. The atoms then move, by 1.3 amu^½ Å in mass-weighted distance, and give 0.09 eV to phonons, so the emission peaks at 1.45 eV. They relax too little within the cell for the phonons' energy to be told from noise, but by a classical estimate the band is 0.16 eV wide at half its height at 300 K. As it came, that energy is 33 meV, for a Huang–Rhys factor of 2.6, which is only for information. The two states' parabolas cross 6.1 eV up, which is the classical barrier to capture without light. Any error in HSE06's gap passes into these energies.", "Where Co has a partly filled d or f shell, its levels are less sure, since r²SCAN misplaces such a shell. At a charge of +2 a state with two unpaired electrons lay lowest in PBEsol, but had some of its charge in a band. So the one that was kept, with no unpaired electrons, may be an excited state, and that charge more stable than it seems. That near the conduction-band bottom, and at so high a charge, (−1/−2) may not lie in the gap at all, given the error of the correction for the cell's size.", "These further numbers aren't settled. A state at a charge of +1 isn't counted, since a carrier is too loosely held for this method to be trusted on its energy. If it is counted, then by r²SCAN+rVV10's own states, at +2, +1, 0, −1, −2, −3 and −4, (+1/0) lies 0.01 eV above the valence-band top. A carrier in a wide orbital is counted from its band edge there, and moves with it from r²SCAN to HSE06. The energy of so spread a hole depends on the cell. At its one k-point, the perfect crystal's highest filled level lies 0.09 eV below the valence-band top.", "These numbers aren't settled, and are only for information. With the Fermi level at the valence-band top, the formation energy came out at 2.67 eV at a charge of +2.", "With the Fermi level at the valence-band top, the formation energy is 9.98 eV at a charge of −4. By these runs that charge is never stable, and in a larger cell the defect may not keep it.", "The chemical potentials rest on energies at 0 K in r²SCAN+rVV10, by our DFT code, of the elements, the host and any competing phases, each relaxed within its symmetry and searched for lower magnetic states in small cells. Those phases were picked from lists of known and predicted crystals by earlier calculations and learned potentials' estimates, so one may have been missed. Unmeasured cells that seem to be only the host with a little of the guest weren't counted."], "on HSE06": ["Our DFT code then relaxed the perfect cell and eight of the defect's structures in HSE06, on the same lattice but without dispersion forces. The perfect cell's atoms hardly moved. The valence-band top is the perfect cell's highest level, moved by HSE06's step from its k-point to the true top, and the gap of 1.8 eV is HSE06's by our DFT code.", "A carrier is widely spread in the hybrid. In so small a cell such a hole's exchange with itself and the size correction tend to make its level too deep, and it may really be shallow.", "At each structure's end our DFT code searched for a lower electronic state, with the net spin free. The atoms were held in that search, so it can miss a state that is lower only once they have moved. At a charge of +2 it found a state 0.79 eV lower, with a net moment of 2.0 μB, which isn't counted, since a carrier is in a band or a wide orbital there, which gains too much by exchange with itself in so small a cell. At a charge of −4 it found a state 0.45 eV lower, with a net moment of 2.0 μB, which isn't counted, since a carrier is in a band or a wide orbital there, which gains too much by exchange with itself in so small a cell.", "With r²SCAN+rVV10, VASP also relaxed the states that are stable or nearly so in a larger supercell, of 128 atoms whose images lie 17.4 Å apart, and corrected them likewise. That changed their energies by +0.08 eV at 0, 0.00 eV at −1 and +0.06 eV at −2. In that cell they and the perfect crystal were last relaxed with four k-points in place of one, which by itself changed their energies by up to 0.04 eV, except that a state with a trapped or a widely spread carrier kept one, and takes that change from a state without it. HSE06 wasn't run in that cell, and its energies at those charges are given the same changes. Any other charge takes the change of the nearest one that was repeated.", "As the Fermi level rises through the gap, the defect's charge goes from 0 to −1, then −2. (0/−1) lies 0.19 eV above the valence-band top and 1.56 eV below the conduction-band bottom. (−1/−2) lies 1.74 eV above the valence-band top and 0.02 eV below the conduction-band bottom. No positive state was found to be stable in the gap (though the crossing (+1/0) lies only 0.27 eV inside the valence band).", "Counting from the valence-band top, the study from r²SCAN+rVV10's energies, in the same gap, has (0/−1) at 0.22 eV; (−1/−2) at 1.66 eV.", "At a charge of 0, with two unpaired electrons and 80% of the atoms' spin on one Co, it has 4 Sb at 2.61 Å, where Al had 4 Sb at 2.67 Å. At a charge of −1, with three unpaired electrons and 85% of the atoms' spin on one Co, it has 4 Sb at 2.61 Å, where Al had 4 Sb at 2.67 Å. At a charge of −2, with two unpaired electrons and 94% of the atoms' spin on one Co, it has 4 Sb at 2.56 Å, where Al had 4 Sb at 2.67 Å.", "The defect's own relaxation in HSE06 gained 0.02 eV at +2, 0.16 eV at +1, 0.09 eV at 0, 0.06 eV at −1, 0.04 eV at −2 and 0.01 eV at −4. At a charge of 0 a carrier has a wide orbital, which in so small a cell gains up to 0.08 eV too much by exchange with itself, so it may be bound that much less.", "The following capture's numbers are only for information, and aren't settled, since a carrier has a wide orbital, which so small a cell confines. At a charge of 0 the defect can capture an electron from the conduction-band bottom, which frees 1.56 eV. The atoms then move, by 1.2 amu^½ Å in mass-weighted distance, and give 0.08 eV to phonons, so the emission peaks at 1.48 eV. They relax too little within the cell for the phonons' energy to be told from noise, but by a classical estimate the band is 0.15 eV wide at half its height at 300 K. As it came, that energy is 34 meV, for a Huang–Rhys factor of 2.3, which is only for information. The two states' parabolas cross 6.9 eV up, which is the classical barrier to capture without light. Any error in HSE06's gap passes into these energies.", "Where Co has a partly filled d or f shell, its levels are less sure, since its starting structures and spins come from semilocal functionals, and a hybrid too can misplace such a shell. That near the conduction-band bottom, and at so high a charge, (−1/−2) may not lie in the gap at all, given the error of the correction for the cell's size."], "on DD-RSH-CAM": ["Our DFT code then relaxed the perfect cell and eight of the defect's structures in DD-RSH-CAM, on the same lattice but without dispersion forces. The perfect cell's atoms hardly moved. The valence-band top is the perfect cell's highest level, moved by DD-RSH-CAM's step from its k-point to the true top, and the gap of 1.8 eV is DD-RSH-CAM's by our DFT code. DD-RSH-CAM's share of exact exchange falls from 100% at short range to 10% at long range, which is the inverse of the crystal's electronic permittivity, and is half way between at 0.4 Å.", "A carrier is widely spread in the hybrid. In so small a cell such a hole's exchange with itself and the size correction tend to make its level too deep, and it may really be shallow.", "At each structure's end our DFT code searched for a lower electronic state, with the net spin free. The atoms were held in that search, so it can miss a state that is lower only once they have moved. At a charge of +2 it found a state 3.26 eV lower, with a net moment of 2.0 μB, which isn't counted, since a carrier is in a band or a wide orbital there, which gains too much by exchange with itself in so small a cell. At a charge of +1 it found a state 0.11 eV lower, with a net moment of 3.0 μB, which isn't counted, since a carrier is in a band or a wide orbital there, which gains too much by exchange with itself in so small a cell. At a charge of −2 it found a state 0.16 eV lower, with a net moment of 2.0 μB, which isn't counted, since a carrier is in a band or a wide orbital there, which gains too much by exchange with itself in so small a cell.", "With r²SCAN+rVV10, VASP also relaxed the states that are stable or nearly so in a larger supercell, of 128 atoms whose images lie 17.4 Å apart, and corrected them likewise. That changed their energies by +0.08 eV at 0, 0.00 eV at −1 and +0.06 eV at −2. In that cell they and the perfect crystal were last relaxed with four k-points in place of one, which by itself changed their energies by up to 0.04 eV, except that a state with a trapped or a widely spread carrier kept one, and takes that change from a state without it. DD-RSH-CAM wasn't run in that cell, and its energies at those charges are given the same changes. Any other charge takes the change of the nearest one that was repeated.", "As the Fermi level rises through the gap, the defect's charge goes from 0 to −1. (0/−1) lies 0.23 eV above the valence-band top and 1.56 eV below the conduction-band bottom. No positive state was found to be stable in the gap (though the crossing (+1/0) lies only 0.24 eV inside the valence band).", "Counting from the valence-band top, the study from r²SCAN+rVV10's energies, in HSE06's gap of 1.8 eV, has (0/−1) at 0.22 eV; (−1/−2) at 1.66 eV. That puts (0/−1) 1.54 eV and (−1/−2) 0.10 eV below HSE06's conduction-band bottom.", "At a charge of 0, with two unpaired electrons and 77% of the atoms' spin on one Co, it has 4 Sb at 2.66 to 2.69 Å, where Al had 4 Sb at 2.67 Å. At a charge of −1, with three unpaired electrons and 95% of the atoms' spin on one Co, it has 4 Sb at 2.67 Å, where Al had 4 Sb at 2.67 Å.", "In DD-RSH-CAM some of the charge is in a band at a charge of −4, so that state is left out.", "The defect's own relaxation in DD-RSH-CAM gained 0.40 eV at +2, 0.48 eV at +1, 0.30 eV at 0, 0.21 eV at −1 and 0.10 eV at −2. At a charge of 0 a carrier has a wide orbital, which in so small a cell gains up to 0.16 eV too much by exchange with itself, so it may be bound that much less.", "The following capture's numbers are only for information, and aren't settled, since a carrier has a wide orbital, which so small a cell confines. At a charge of 0 the defect can capture an electron from the conduction-band bottom, which frees 1.56 eV. The atoms then move, by 1.0 amu^½ Å in mass-weighted distance, and give 0.06 eV to phonons, so the emission peaks at 1.51 eV. They relax too little within the cell for the phonons' energy to be told from noise, but by a classical estimate the band is 0.13 eV wide at half its height at 300 K. As it came, that energy is 33 meV, for a Huang–Rhys factor of 1.8, which is only for information. The two states' parabolas cross 9.7 eV up, which is the classical barrier to capture without light. Any error in DD-RSH-CAM's gap passes into these energies.", "Where Co has a partly filled d or f shell, its levels are less sure, since its starting structures and spins come from semilocal functionals, and a hybrid too can misplace such a shell."]}, "run_times": ["HSE06 single point, with a search for lower states, in our DFT code, 2 runs (54 atoms): 15 to 16 s each on one H200.", "HSE06 relaxation, with a search for lower states, in our DFT code, 9 runs (54 atoms): 9 to 61 s each on one H200.", "HSE06 band edges of the host in our DFT code (2 atoms): 7 s on 16 vCPUs (AMD EPYC).", "DD-RSH-CAM single point, with a search for lower states, in our DFT code, 2 runs (54 atoms): 20 to 36 s each on one H200.", "DD-RSH-CAM relaxation, with a search for lower states, in our DFT code, 9 runs (54 atoms): 15 to 123 s each on one H200.", "DD-RSH-CAM band edges of the host in our DFT code (2 atoms): 8 s on 16 vCPUs (AMD EPYC).", "HSE06 single point of a reference in our DFT code, 2 runs (1 to 2 atoms): 7 to 239 s each on 8 vCPUs (AMD EPYC).", "r²SCAN+rVV10 single point, with a search for lower states, in our DFT code, 4 runs (54 atoms): 68 to 124 s each on 8 vCPUs (AMD EPYC, Intel Xeon).", "r²SCAN+rVV10 single point of a reference in our DFT code, 2 runs (1 to 2 atoms): 3 to 22 s each on 8 vCPUs (AMD EPYC)."]}